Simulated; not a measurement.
{"formula": "Bi2ZnCoO6", "space_group": "R3", "property": "a calculation that gave no result", "of": {"calculation": "magnetocrystalline anisotropy", "settings": {"functional": "r2SCAN", "self-consistent": false}}, "method": {"name": "magnetocrystalline anisotropy, for the crystal as relaxed in r²SCAN+U (U = 2.3 eV on Co)", "program": "dft"}, "notes": ["The remaining notes are on the crystal's structure and ground state.", "r²SCAN+U can choose the wrong magnetic order, or give one to a crystal that really has none."], "caution": "The crystal's structure or ground state is in some doubt; see the notes after the results.", "structure": {"cell": {"a": 5.473, "c": 13.743}, "sites": [["Bi", "3a", 0, 0, 0], ["Bi", "3a", 0, 0, 0.4871], ["Zn", "3a", 0, 0, 0.222], ["Co", "3a", 0, 0, 0.707], ["O", "9b", -0.0025, 0.4235, 0.4464], ["O", "9b", 0.091, 0.7245, 0.2866]], "relaxed_in": "r²SCAN+U (U = 2.3 eV on Co)", "starting_structure": "a calculated one from the Alexandria database"}, "ground_state": {"method": "r²SCAN+U", "program": "dft", "energy_above_hull_meV_per_atom": 114, "magnetic_order": "antiferromagnetic"}, "notes_on_the_results": {"notes": ["The anisotropy is not settled, since the spins' response to spin–orbit coupling could not be solved in second variation. Self-consistent runs, which don't need that response, weren't made.", "The remaining notes are on the crystal's structure and ground state.", "Where a spin is spread over several atoms, as here, the gap in r²SCAN+U was mostly from a tenth to nearly all of HSE06's in our tests."]}, "run_times": {"this_calculation": ["r²SCAN single point with force-theorem magnetic anisotropy, stopped by an error (20 atoms, 64 k-points, spin-polarised): 40 s on 16 vCPUs (AMD EPYC).", "r²SCAN single point (20 atoms, 64 k-points, spin-polarised): 53 s on 4 vCPUs (AMD EPYC).", "pymatgen, Ewald sums of magnetic dipoles: 1 s on 4 vCPUs (AMD EPYC).", "Together these used 14 vCPU-minutes."]}}